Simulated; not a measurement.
{"formula": "SrRuO3", "space_group": "Pnma", "property": "vacancy", "of": {"defect": "Ru vacancy", "charge": 0}, "method": {"name": "r²SCAN supercell, relaxed in a fixed cell", "program": "dft", "known_error": "In 25 pure metals the vacancy's energy was 0.3 eV from the measured one on average and up to 1.1 eV off; no alloy or metallic compound was checked, and of magnetic compounds only two oxides, whose O vacancies were 0.3 and 0.9 eV too high."}, "notes": ["The remaining notes are on the crystal's structure and ground state.", "Without a U, r²SCAN can turn an insulating oxide or halide with moments into a metal.", "r²SCAN can give a metal moments that are too large, or that the real one lacks, and can choose the wrong order."], "caution": "The crystal's structure or ground state is in some doubt; see the notes after the results.", "structure": {"cell": {"a": 5.543, "b": 7.848, "c": 5.579}, "sites": [["Sr", "4c", 0.0227, 0.25, 0.4968], ["Ru", "4a", 0, 0, 0], ["O", "4c", 0.4957, 0.25, 0.556], ["O", "8d", 0.2206, 0.5291, 0.7208]], "relaxed_in": "r²SCAN", "starting_structure": "a calculated one from the Materials Project"}, "values": {"formation_energy_with_its_atom_put_in_its_element_eV": null, "element_as": null, "change_of_net_moment_muB": null}, "ground_state": {"method": "r²SCAN", "program": "dft", "energy_above_hull_meV_per_atom": 0, "magnetic_order": "ferromagnetic"}, "notes_on_the_results": {"notes": ["Its energy isn't settled. It moves atoms over 5.5 Å away by up to 0.7 Å, so the whole supercell is changing its structure. In a supercell of 80 atoms that repeats every 11.1 Å, the calculation gave 1.47 eV for the vacancy, against hcp Ru (space group P6_3/mmc). The cell's net moment changed by +2.00 μB. A lone vacancy's energy in this crystal may be very different, so nothing here counts as a value. A learned potential (PET-OMat) gave DFT its first guess.", "The remaining notes are on the crystal's structure and ground state.", "The ground state leaves out spin–orbit coupling, which is strong on Ru, and can change or remove the moments, and with them the order and any gap."]}, "run_times": {"this_property": ["The learned potential PET-OMat, relaxations of a supercell with a vacancy (79 atoms, 1 defect position): 1.8 min on 16 vCPUs (Intel Xeon).", "r²SCAN relaxation in a fixed cell, 3 runs (16 k-points, spin-polarised): from 5.6 min (79 atoms, 5 steps) to 14 min (80 atoms, 6 steps) on 16 vCPUs (AMD EPYC), summing to 29 min.", "r²SCAN single point, 2 runs (spin-polarised): 35 s (20 atoms, 576 k-points) and 79 s (79 atoms, 16 k-points) on 16 vCPUs (AMD EPYC).", "r²SCAN single point (20 atoms, 64 k-points, spin-polarised): 19 s on 4 vCPUs (AMD EPYC).", "r²SCAN single point, 2 runs (144 k-points, spin-polarised): 8.9 min (80 atoms) and 28 min (79 atoms) on 32 vCPUs (AMD EPYC).", "Together these used 28 vCPU-hours.", "Its runs, timed or not, include those on the perfect crystal, but not any shared ones behind its element's energy."]}}